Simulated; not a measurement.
{"material": "Hf0.5Zr0.5O2 with Ga on 6.25% of the cation sites and F on 3.12% of the anion sites, stress-free", "wanted": "its permittivity, stiffness and piezoelectric constants", "series": ["Hf0.5Zr0.5O2 with 2 X on cation sites and 2 F on anion sites, in a cell of 32 formula units, stress-free: the element X changes", "Hf0.5Zr0.5O2 with n Ga on cation sites and n F on anion sites, in a cell of 32 formula units, stress-free: the number n changes", "Fluorite oxides with 2 Ga on cation sites and 2 F on anion sites, in a cell of 32 formula units, stress-free: the host changes"], "method": "Plane-wave PAW DFT in our DFT code, at 0 K, in a neutral periodic cell of 32 formula units, Hf15Zr15Ga2O62F2, with a smooth cutoff centred at 570 eV (510 in HSE06). Structures were searched with the learned potential PET-MAD, and relaxed on the forces of r²SCAN+rVV10. The cations are in one fixed quasi-random arrangement. Vacancies and guest anions are on the lowest sites that a search of each stress-free phase found. The search for the tetragonal phase leans against forms in which Hf and Zr lose their eighth bond, so such a form can lie lower. The cell's edges are relaxed and its angles held, but for the monoclinic one. Values in r²SCAN, PBEsol, LDA and HSE06 are each relaxed again in that functional, on its own lattice. Gaps are between the last filled and the first empty level on four k-points that include Γ, after a search for lower electronic states. Optical permittivities and Born charges are by perturbation theory, on k-points that our DFT code refines. The ions' harmonic response, the stiffness and the Berry phases are by finite differences on the k-point (¼, ¼, ¼), and in HSE06 on those four points.", "definitions": "Permittivities are relative and at fixed strain, stiffnesses are at fixed field, and piezoelectric constants are the proper ones. All are those of one domain, with no part from moving walls, hopping defects or a change of phase. Axes 1, 2 and 3 are x, y and z, which lie along or near each cell's a, b and c. In the polar phase a is the long axis, and c points along the polarisation as counted from the fluorite structure. The tetragonal phase has a cell like the fluorite's, and its fourfold axis is that of its largest shift, which is usually a. d33f is along c, with the plane across it clamped. A mean is a third of the trace. The effective polar frequency is that at which one vibration with all the Born charges' strength would give the ions' part of the permittivity. The shifts are means along axis 3, for a field or a strain along it, and linearity is tested only there. Coordinations are Hoppe's effective ones.", "known_errors": ["Mean errors of r²SCAN+rVV10 against measurements at room temperature, with marks that were set beforehand: monoclinic and polar fluorites' static permittivity, 17% on 4 values (mark 25%); bulk yttria-stabilised zirconia's static permittivity, 21% on 4 values (mark 20%) and 44% on 1 change with doping, which misses; doped tetragonal and cubic films' static permittivity, 41% on 6 values (mark 25%), which misses; yttria-stabilised zirconia's optical permittivity, 9% on 1 value (mark 10%).", "For HfO2 and its alloys alone, the sizes were off by these amounts: static permittivity −31 to +145% (8 values).", "For ZrO2 and its alloys alone, the sizes were off by these amounts: static permittivity −11 to +27% (6 values); optical permittivity +9% (1 value).", "Laboratories differ by up to about half on these permittivities. Stiffnesses, piezoelectric constants, strained films and uncompensated vacancies weren't checked against measurements.", "Against denser k-meshes, in one or two doped cells, the semilocal permittivities, stiffnesses and e33 moved by 0.2% at most, and the shears' e by under 2%, but the one k-point splits tetragonal HfO2's two equal principal values by up to 6%.", "In 16 polar cells VASP, along our DFT code's patterns of shifts, differed on average by 2.9% in the ions' part of ε33, 3.7% in e33 and 0.6% in C33.", "In 3 doped hafnias, the standard deviation between two or three quasi-random arrangements was 0 to 2% in the monoclinic phase's mean static permittivity, 1 to 5% in the polar one's, 18 to 39% in the tetragonal one's and 7 to 43% in e33.", "In 5 doped zirconias, the standard deviation between two or three quasi-random arrangements was 0 to 1% in the monoclinic phase's mean static permittivity, 1 to 10% in the polar one's, 2 to 7% in the tetragonal one's and 3 to 32% in e33."], "doubts": ["Some of these results are doubtful; see the notes after them."], "phases": {"polar orthorhombic (Pca2₁)": {"mean_static_permittivity": {"r²SCAN+rVV10": 22.9, "r²SCAN": 23.6, "PBEsol": 24.3, "LDA": 23.0, "HSE06": 22.8}, "static_permittivity_11_22_33": {"r²SCAN+rVV10": [20.1, 24.2, 24.4], "r²SCAN": [20.3, 25.4, 25.2], "PBEsol": [21.4, 26.0, 25.4], "LDA": [20.5, 24.4, 24.0], "HSE06": [19.5, 24.4, 24.4]}, "mean_optical_permittivity": {"r²SCAN+rVV10": 4.79, "r²SCAN": 4.76, "PBEsol": 5.21, "LDA": 5.21, "HSE06": 4.45}, "e33_C_per_m2": {"r²SCAN+rVV10": -1.58, "r²SCAN": -1.47, "PBEsol": -1.5, "LDA": -1.65, "HSE06": -1.45}, "e31_C_per_m2": {"r²SCAN+rVV10": -2.11, "r²SCAN": -2.38, "PBEsol": -2.02, "LDA": -1.68, "HSE06": -2.43}, "e32_C_per_m2": {"r²SCAN+rVV10": -1.71, "r²SCAN": -1.69, "PBEsol": -1.63, "LDA": -1.58, "HSE06": -1.62}, "e15_C_per_m2": {"r²SCAN+rVV10": -0.45, "r²SCAN": -0.51, "PBEsol": -0.45, "LDA": -0.39, "HSE06": -0.53}, "e24_C_per_m2": {"r²SCAN+rVV10": 0.72, "r²SCAN": 0.73, "PBEsol": 0.75, "LDA": 0.77, "HSE06": 0.64}, "d33_pm_per_V": {"r²SCAN+rVV10": -2.1, "r²SCAN": -1.6, "PBEsol": -2.0, "LDA": -2.7, "HSE06": -1.6}, "d31_pm_per_V": {"r²SCAN+rVV10": -4.8, "r²SCAN": -6.4, "PBEsol": -4.7, "LDA": -2.9, "HSE06": -7.0}, "d32_pm_per_V": {"r²SCAN+rVV10": -2.2, "r²SCAN": -2.0, "PBEsol": -2.1, "LDA": -2.0, "HSE06": -1.6}, "d15_pm_per_V": {"r²SCAN+rVV10": -5.8, "r²SCAN": -7.2, "PBEsol": -6.1, "LDA": -4.8, "HSE06": -7.8}, "d24_pm_per_V": {"r²SCAN+rVV10": 8.8, "r²SCAN": 9.0, "PBEsol": 9.9, "LDA": 9.7, "HSE06": 7.5}, "d33f_pm_per_V": {"r²SCAN+rVV10": -4.03, "r²SCAN": -3.75, "PBEsol": -4.01, "LDA": -4.25, "HSE06": -3.64}, "C11_C22_C33_GPa": {"r²SCAN+rVV10": [341, 384, 391], "r²SCAN": [312, 381, 391], "PBEsol": [330, 369, 375], "LDA": [372, 390, 391], "HSE06": [303, 391, 399]}, "C23_C13_C12_GPa": {"r²SCAN+rVV10": [128, 100, 126], "r²SCAN": [128, 91, 114], "PBEsol": [126, 101, 125], "LDA": [134, 118, 146], "HSE06": [129, 86, 111]}, "C44_C55_C66_GPa": {"r²SCAN+rVV10": [82, 77, 117], "r²SCAN": [81, 70, 110], "PBEsol": [76, 72, 111], "LDA": [80, 81, 122], "HSE06": [84, 67, 109]}, "Hill_bulk_and_shear_moduli_GPa": {"r²SCAN+rVV10": [202, 103], "r²SCAN": [193, 99], "PBEsol": [197, 97], "LDA": [216, 104], "HSE06": [191, 100]}, "gap_eV": {"r²SCAN+rVV10": 4.56, "r²SCAN": 4.58, "PBEsol": 4.01, "LDA": 4.01, "HSE06": 5.77}, "lattice_constants_A": {"r²SCAN+rVV10": [5.262, 5.028, 5.056], "r²SCAN": [5.283, 5.04, 5.07], "PBEsol": [5.254, 5.024, 5.05], "LDA": [5.204, 4.986, 5.008], "HSE06": [5.276, 5.035, 5.064]}, "what_explains_them_in_r²SCAN+rVV10": {"volume_per_cation_site_A3": 33.44, "density_g_per_cm3": 8.092, "by_element": {"Ga": {"coordination": 4.7, "bond_A": 1.971, "bader_charge_e": 2.01, "mean_born_charge_e": 3.53, "shift_against_O_pm_per_MV_per_cm": 0.84, "shift_against_O_pm_per_percent_of_strain": -1.54}, "Hf": {"coordination": 6.6, "bond_A": 2.128, "bader_charge_e": 2.73, "mean_born_charge_e": 5.21, "shift_against_O_pm_per_MV_per_cm": 0.79, "shift_against_O_pm_per_percent_of_strain": -1.04}, "Zr": {"coordination": 6.7, "bond_A": 2.139, "bader_charge_e": 2.69, "mean_born_charge_e": 5.3, "shift_against_O_pm_per_MV_per_cm": 0.81, "shift_against_O_pm_per_percent_of_strain": -1.11}, "O": {"coordination": 3.3, "bond_A": 2.122, "bader_charge_e": -1.35, "mean_born_charge_e": -2.6}, "F": {"coordination": 2.7, "bond_A": 2.183, "bader_charge_e": -0.8, "mean_born_charge_e": -1.57, "shift_against_O_pm_per_MV_per_cm": -0.68, "shift_against_O_pm_per_percent_of_strain": 1.61}}, "largest_shear_stress_that_the_held_shape_leaves_GPa": 0.5, "anions'_mean_polar_shift_A": 0.258, "vacancies'_and_guest_anions'_sites": [{"what": "F", "bonded_sites": ["Ga", "Zr", "Zr"], "nearest_dopant_A": 2.1}, {"what": "F", "bonded_sites": ["Ga", "Zr", "Zr"], "nearest_dopant_A": 2.1}], "effective_polar_frequency_per_cm": 302, "ions'_part_of_the_permittivity_33": {"linear": 19.7, "between fields of ±1 MV/cm": 19.7}, "with_the_ions_clamped": {"e33_C_per_m2": 0.59, "C33_GPa": 441}, "ions'_part_of_e33_C_per_m2": {"linear": -2.17, "between strains of ±0.5%": -2.17}}}, "tetragonal (P4₂/nmc)": {"mean_static_permittivity": {"r²SCAN+rVV10": 53.9, "r²SCAN": 39.6, "PBEsol": 37.4, "LDA": 50.3, "HSE06": 35.7}, "static_permittivity's_principal_values": {"r²SCAN+rVV10": [18.5, 53.5, 89.7], "r²SCAN": [18.7, 42.2, 57.8], "PBEsol": [19.8, 40.3, 52.0], "LDA": [19.6, 53.0, 78.4], "HSE06": [18.7, 36.9, 51.6]}, "mean_optical_permittivity": {"r²SCAN+rVV10": 4.79, "r²SCAN": 4.76, "PBEsol": 5.21, "LDA": 5.24, "HSE06": 4.46}, "gap_eV": {"r²SCAN+rVV10": 4.74, "r²SCAN": 4.74, "PBEsol": 4.18, "LDA": 4.2, "HSE06": 5.94}, "lattice_constants_A": {"r²SCAN+rVV10": [5.205, 5.065, 5.061], "r²SCAN": [5.226, 5.079, 5.075], "PBEsol": [5.192, 5.059, 5.056], "LDA": [5.128, 5.018, 5.017], "HSE06": [5.213, 5.072, 5.069]}, "share_of_Hf_and_Zr_with_eight_bonds_of_those_that_vacancies_allow": {"r²SCAN+rVV10": 0.73, "r²SCAN": 0.63, "PBEsol": 0.6, "LDA": 0.87, "HSE06": 0.6}, "no_value": {"r²SCAN+rVV10": "It's unstable against some strain, so nothing that rests on its stiffness is given."}, "what_explains_them_in_r²SCAN+rVV10": {"volume_per_cation_site_A3": 33.35, "density_g_per_cm3": 8.114, "by_element": {"Ga": {"coordination": 4.4, "bond_A": 1.895, "bader_charge_e": 2.01, "mean_born_charge_e": 3.32, "shift_against_O_pm_per_MV_per_cm": -0.56}, "Hf": {"coordination": 6.4, "bond_A": 2.123, "bader_charge_e": 2.73, "mean_born_charge_e": 5.25, "shift_against_O_pm_per_MV_per_cm": 2.59}, "Zr": {"coordination": 6.6, "bond_A": 2.144, "bader_charge_e": 2.7, "mean_born_charge_e": 5.33, "shift_against_O_pm_per_MV_per_cm": 2.43}, "O": {"coordination": 3.2, "bond_A": 2.116, "bader_charge_e": -1.35, "mean_born_charge_e": -2.62}, "F": {"coordination": 2.4, "bond_A": 2.174, "bader_charge_e": -0.81, "mean_born_charge_e": -1.58, "shift_against_O_pm_per_MV_per_cm": -0.14}}, "largest_shear_stress_that_the_held_shape_leaves_GPa": 1.0, "anions'_mean_tetragonal_shift_along_a_b_c_A": [0.3, 0.01, 0.03], "vacancies'_and_guest_anions'_sites": [{"what": "F", "bonded_sites": ["Hf", "Zr", "Zr", "Zr"], "nearest_dopant_A": 4.0}, {"what": "F", "bonded_sites": ["Ga", "Hf", "Hf", "Zr"], "nearest_dopant_A": 2.1}], "effective_polar_frequency_per_cm": 184, "ions'_part_of_the_permittivity_33": {"linear": 59.1, "between fields of ±1 MV/cm": 54.8}}}, "monoclinic (P2₁/c)": {"mean_static_permittivity": {"r²SCAN+rVV10": 18.0, "r²SCAN": 18.4, "PBEsol": 19.0, "LDA": 18.1, "HSE06": 17.8}, "static_permittivity's_principal_values": {"r²SCAN+rVV10": [15.0, 19.2, 20.0], "r²SCAN": [15.4, 19.5, 20.4], "PBEsol": [15.8, 20.1, 21.1], "LDA": [15.0, 19.2, 20.1], "HSE06": [15.1, 18.7, 19.5]}, "mean_optical_permittivity": {"r²SCAN+rVV10": 4.63, "r²SCAN": 4.6, "PBEsol": 5.02, "LDA": 5.03, "HSE06": 4.3}, "Hill_bulk_and_shear_moduli_GPa": {"r²SCAN+rVV10": [194, 89]}, "gap_eV": {"r²SCAN+rVV10": 4.26, "r²SCAN": 4.3, "PBEsol": 3.67, "LDA": 3.65, "HSE06": 5.44}, "lattice_constants_A": {"r²SCAN+rVV10": [5.307, 5.112, 5.169], "r²SCAN": [5.334, 5.132, 5.168], "PBEsol": [5.301, 5.111, 5.166], "LDA": [5.247, 5.067, 5.132], "HSE06": [5.328, 5.135, 5.157]}, "what_explains_them_in_r²SCAN+rVV10": {"angles_deg": [90.0, 90.0, 99.1], "volume_per_cation_site_A3": 34.62, "density_g_per_cm3": 7.817, "by_element": {"Ga": {"coordination": 5.5, "bond_A": 1.996, "bader_charge_e": 2.03, "mean_born_charge_e": 3.55, "shift_against_O_pm_per_MV_per_cm": 0.78}, "Hf": {"coordination": 6.7, "bond_A": 2.123, "bader_charge_e": 2.72, "mean_born_charge_e": 5.14, "shift_against_O_pm_per_MV_per_cm": 0.52}, "Zr": {"coordination": 6.6, "bond_A": 2.135, "bader_charge_e": 2.69, "mean_born_charge_e": 5.23, "shift_against_O_pm_per_MV_per_cm": 0.54}, "O": {"coordination": 3.4, "bond_A": 2.12, "bader_charge_e": -1.35, "mean_born_charge_e": -2.57}, "F": {"coordination": 3.0, "bond_A": 2.225, "bader_charge_e": -0.8, "mean_born_charge_e": -1.52, "shift_against_O_pm_per_MV_per_cm": -0.24}}, "vacancies'_and_guest_anions'_sites": [{"what": "F", "bonded_sites": ["Ga", "Hf", "Zr"], "nearest_dopant_A": 2.0}, {"what": "F", "bonded_sites": ["Ga", "Hf", "Zr"], "nearest_dopant_A": 2.0}], "effective_polar_frequency_per_cm": 346, "ions'_part_of_the_permittivity_33": {"linear": 14.4, "between fields of ±1 MV/cm": 14.4}}}}, "changes": {"from": "Hf0.5Zr0.5O2, stress-free", "the polar phase's mean static permittivity": {"r²SCAN+rVV10": 0.0, "r²SCAN": 0.0, "PBEsol": 0.1, "LDA": 0.3, "HSE06": 0.1, "methods_agree_on_the_sign": "too close to tell"}, "the polar phase's e33, in C/m²": {"r²SCAN+rVV10": -0.06, "r²SCAN": -0.1, "PBEsol": -0.06, "LDA": -0.04, "HSE06": -0.1, "methods_agree_on_the_sign": "yes"}, "the polar phase's d33 with its plane clamped, in pm/V": {"r²SCAN+rVV10": -0.15, "r²SCAN": -0.27, "PBEsol": -0.19, "LDA": -0.09, "HSE06": -0.32, "methods_agree_on_the_sign": "yes"}, "the tetragonal phase's mean static permittivity": {"r²SCAN+rVV10": -6.3, "r²SCAN": -37.7, "PBEsol": -26.0, "LDA": 4.1, "HSE06": -27.2, "methods_agree_on_the_sign": "no"}, "the monoclinic phase's mean static permittivity": {"r²SCAN+rVV10": -0.5, "r²SCAN": -0.4, "PBEsol": -0.4, "LDA": -0.4, "HSE06": -0.3, "methods_agree_on_the_sign": "yes"}}, "r²SCAN+rVV10_structure_of_the_polar_phase": {"cell_A": [[10.524, 0.0, 0.0], [0.0, 10.056, 0.0], [0.0, 0.0, 10.111]], "fractional_positions": {"Ga": "0.9907 0.9957 0.9901; 0.7578 0.4959 0.7332", "Hf": "0.9847 0.9921 0.4986; 0.0178 0.7626 0.2451; 0.9853 0.4919 0.5000; 0.0094 0.2583 0.7482; 0.7360 0.7553 0.5025; 0.7356 0.2607 0.5044; 0.5180 0.7526 0.7499; 0.5183 0.7551 0.2501; 0.4786 0.4912 0.0035; 0.4844 0.4907 0.5022; 0.5111 0.2589 0.7505; 0.2687 0.9886 0.2515; 0.2374 0.7584 0.0025; 0.2341 0.7574 0.5010; 0.2294 0.2515 0.9995", "Zr": "0.0205 0.7724 0.7504; 0.9840 0.4876 0.0062; 0.0159 0.2523 0.2498; 0.7656 0.9922 0.7512; 0.7654 0.9873 0.2549; 0.7378 0.7548 0.9944; 0.7670 0.4917 0.2538; 0.7275 0.2743 0.9900; 0.4884 0.9912 0.0018; 0.4861 0.9898 0.5026; 0.5170 0.2571 0.2524; 0.2676 0.9928 0.7552; 0.2613 0.4934 0.7508; 0.2645 0.4897 0.2531; 0.2341 0.2567 0.5022", "O": "0.8664 0.8528 0.8682; 0.8867 0.8578 0.6206; 0.8661 0.8507 0.3718; 0.8998 0.8796 0.1170; 0.8205 0.5903 0.5776; 0.9356 0.5913 0.3224; 0.8217 0.5958 0.0770; 0.8485 0.3834 0.8645; 0.8860 0.3527 0.6195; 0.8662 0.3548 0.3737; 0.8819 0.3512 0.1204; 0.9265 0.0989 0.8373; 0.8186 0.0914 0.5738; 0.9319 0.0886 0.3242; 0.6158 0.8882 0.8732; 0.6365 0.8910 0.6250; 0.6176 0.8917 0.3751; 0.6431 0.8903 0.1239; 0.6865 0.6474 0.8176; 0.5680 0.6587 0.5697; 0.6841 0.6578 0.3247; 0.5673 0.6581 0.0708; 0.5956 0.3830 0.8835; 0.6360 0.3963 0.6339; 0.6171 0.3927 0.3807; 0.6325 0.3990 0.1273; 0.6792 0.1576 0.8225; 0.5681 0.1610 0.5723; 0.6860 0.1578 0.3247; 0.5706 0.1579 0.0751; 0.3666 0.8539 0.8768; 0.3855 0.8529 0.6273; 0.3669 0.8525 0.3762; 0.3934 0.8565 0.1266; 0.4303 0.5902 0.8229; 0.3183 0.5900 0.5702; 0.4351 0.5881 0.3211; 0.3149 0.5902 0.0745; 0.3535 0.3570 0.8762; 0.3841 0.3565 0.6264; 0.3665 0.3552 0.3777; 0.3825 0.3524 0.1259; 0.4324 0.0912 0.8239; 0.3187 0.0891 0.5728; 0.4353 0.0883 0.3220; 0.3171 0.0881 0.0709; 0.1148 0.9014 0.8852; 0.1354 0.8952 0.6286; 0.1158 0.8935 0.3787; 0.1509 0.8789 0.1355; 0.1801 0.6629 0.8234; 0.0695 0.6578 0.5766; 0.1822 0.6577 0.3251; 0.0669 0.6563 0.0709; 0.1039 0.3922 0.8739; 0.1326 0.3932 0.6249; 0.1152 0.3911 0.3753; 0.1324 0.3877 0.1241; 0.1805 0.1616 0.8183; 0.0666 0.1562 0.5746; 0.1834 0.1560 0.3225; 0.0635 0.1466 0.0717", "F": "0.9391 0.6008 0.8263; 0.8087 0.1021 0.0763"}}, "notes_on_the_results": {"doubts": ["In r²SCAN+rVV10, r²SCAN, PBEsol and HSE06 the tetragonal cell has distorted with the cell's own period, and only 60 to 73% of the Hf and Zr that could have eight bonds keep them. That can halve its permittivity.", "In r²SCAN+rVV10 the tetragonal cell would deform if it were wholly free, so its permittivity is only that of a held cell. The other methods weren't tested for that.", "The tetragonal phase's atoms moved further after its cell was relaxed, which leaves a stress of 0.4 GPa in PBEsol."]}, "run_times": ["one phase's search with PET-MAD, and its r²SCAN+rVV10 relaxations in our DFT code, 6 runs (96 atoms): 877 to 3,613 s each on 8 vCPUs (Intel Xeon).", "r²SCAN+rVV10 relaxations and responses to fields and strains, for 3 phases, in our DFT code (96 atoms): 4,682 s on 16 vCPUs (Intel Xeon 6975P-C).", "the phases relaxed again in r²SCAN, in our DFT code, with steps from PET-MAD (96 atoms): 397 s on 8 vCPUs (Intel Xeon).", "r²SCAN relaxations and responses to fields and strains, for 3 phases, in our DFT code (96 atoms): 1,515 s on 16 vCPUs (AMD EPYC 9R45).", "the phases relaxed again in PBEsol, in our DFT code, with steps from PET-MAD (96 atoms): 304 s on 8 vCPUs (Intel Xeon).", "PBEsol relaxations and responses to fields and strains, for 3 phases, in our DFT code (96 atoms): 1,140 s on 16 vCPUs (AMD EPYC).", "the phases relaxed again in LDA, in our DFT code, with steps from PET-MAD (96 atoms): 234 s on 8 vCPUs (Intel Xeon).", "LDA relaxations and responses to fields and strains, for 3 phases, in our DFT code (96 atoms): 3,127 s on 16 vCPUs (Intel Xeon).", "HSE06 relaxations and responses to fields and strains, for 3 phases, in our DFT code (96 atoms): 29,291 s on 16 vCPUs (AMD EPYC)."]}